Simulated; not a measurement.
{"formula": "TiCo", "space_group": "Pm-3m", "property": "relaxed structure and ground state", "method": {"name": "PBE", "program": "dft", "in_general": "The crystal is relaxed with density functional theory in a plane-wave PAW code, using PBE, a GGA functional, with spin. DFT starts from a learned potential's guess (PET-MAD or PET-OMat) where that lies near the starting structure, and from the starting structure too where the guess goes far. A few collinear magnetic orders are tried wherever a moment survives, and the relaxation keeps the starting symmetry unless such an order lowers it. All this is at 0 K, for perfectly ordered crystals, without zero-point energy, spin–orbit coupling, a Hubbard U or long-range dispersion forces."}, "structure": {"cell": {"a": 2.985}, "sites": [["Ti", "1a", 0, 0, 0], ["Co", "1b", 0.5, 0.5, 0.5]], "relaxed_in": "PBE", "starting_structure": "a calculated one from the Materials Project", "before_relaxation": {"space_group": "Pm-3m", "cell": {"a": 2.986}, "sites": [["Ti", "1a", 0, 0, 0], ["Co", "1b", 0.5, 0.5, 0.5]]}}, "values": {"volume_Å3_per_atom": 13.3, "density_g_per_cm3": 6.67, "formation_energy_eV_per_atom": -0.402, "band_gap_eV": 0.0, "magnetic_order": "ferromagnetic", "net_spin_moment_μB_per_formula_unit": 0.88, "largest_atomic_spin_moment_μB": 0.98}, "notes_on_the_results": {"notes": ["Relaxed TiCo: space group Pm-3m, 2 atoms in the primitive cell, 13.30 Å³ per atom, 6.67 g/cm³", "Neighbours: Ti has 8 Co at 2.59 Å and 6 Ti at 2.99 Å. Co has 8 Ti at 2.59 Å and 6 Co at 2.99 Å.", "Formation energy: −0.402 eV per atom, from hcp Ti (space group P6_3/mmc) and ferromagnetic hcp Co (space group P6_3/mmc).", "Magnetism: ferromagnetic, with a net moment of 0.88 μB per formula unit (μ₀M = 0.384 T). The moments within atomic spheres, whose radii are about 0.4 of each atom's shortest bond and so grow with it, are Ti −0.03, Co 0.98 μB.", "This is the lowest state found from seven collinear starts. On the structure relaxed from parallel spins, rougher runs with fewer k-points give the states these energies in meV per Co, by the share of Co–Co pairs that are opposed: parallel, 0; 1/6 at 2.99 Å, +19.3; 1/3 at 2.99 Å, +31; 2/3 at 2.99 Å (0.7 μB on Co), +35; all at 2.99 Å (0.6 μB on Co), +35. With each relaxed and with the full k-points, the best other state lies 6.3 meV per Co higher. The best other state turns over less often than the simplest orders do, as with two layers up and two down, or unevenly, as with one spin in four. The lowest of those simplest orders lies at +27 meV per Co with the full k-points. The list leaves out further states, from +38 up.", "Band gap (PBE): none, so it is a metal. The density of states at the Fermi level, averaged over about 0.1 eV, is 0.81 per eV per atom. Its spin polarisation is 59%, in favour of the majority spin."]}, "run_times": {"this_calculation": ["PBE single point, 9 runs: from 4 s (2 atoms, 500 k-points, spin-polarised) to 40 s (8 atoms, 2,048 k-points, spin-polarised) on 4 vCPUs (Intel Xeon), summing to 2.3 min.", "PBE relaxation, 5 runs (spin-polarised): from 8 s (2 atoms, 3,456 k-points, 5 steps) to 32 s (8 atoms, 392 k-points, 6 steps) on 4 vCPUs (Intel Xeon), summing to 1.7 min.", "PBE relaxation, 2 runs (spin-polarised): 17 s (4 atoms, 3,872 k-points, 6 steps) and 24 s (8 atoms, 2,048 k-points, 4 steps) on 16 vCPUs (Intel Xeon).", "PBE single point with band energies (2 atoms, 8,192 k-points, bands at 288 k-points, spin-polarised): 12 s on 4 vCPUs (Intel Xeon).", "Together these used 28 vCPU-minutes."]}}